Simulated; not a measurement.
{"formula": "ZrTaGa", "space_group": "Ima2", "property": "electric field gradients and quadrupole couplings", "method": {"name": "r²SCAN", "program": "dft", "known_error": "In our tests on 74 crystals, 83 quadrupole couplings of various elements lay typically 10% from the measured ones, and within 25% four times in five, though small ones can be far off."}, "notes": ["The gradients are for atoms at rest. Vzz is the tensor's principal value of largest size. A coupling is the size of eQVzz/h, for the isotope's tabulated quadrupole moment Q (Stone, IAEA, INDC(NDS)-0833, 2021).", "Spin–orbit coupling is left out, which can move the gradients at and beside Ta. In our tests it moved some heavy elements' by next to nothing, and Bi's in Bi₂Se₃ by over half."], "caution": "Some of these results are doubtful; see the notes after them.", "structure": {"cell": {"a": 5.218, "b": 6.495, "c": 6.506}, "sites": [["Zr", "4b", 0.25, 0.1519, 0], ["Ta", "4b", 0.25, 0.6566, 0.1902], ["Ga", "4a", 0, 0, 0.3525]], "relaxed_in": "r²SCAN", "starting_structure": "a calculated one from the Open Quantum Materials Database"}, "values": {"sites": {"Zr": {"Vzz_1e21_V_per_m2": 3.8, "asymmetry": 0.86, "isotope": "91Zr", "quadrupole_coupling_size_MHz": 16.2, "highest_NQR_line_MHz": 4.38}, "Ta": {"Vzz_1e21_V_per_m2": 11.8, "asymmetry": 0.77, "isotope": "181Ta", "quadrupole_coupling_size_MHz": 906, "highest_NQR_line_MHz": 182}, "Ga": {"Vzz_1e21_V_per_m2": 6.59, "asymmetry": 0.06, "Vzz_axis": "along a (towards a neighbouring Ga)", "isotope": "69Ga", "quadrupole_coupling_size_MHz": 27.2, "highest_NQR_line_MHz": 13.6}}}, "ground_state": {"method": "r²SCAN", "program": "dft", "energy_above_hull_meV_per_atom": 88, "magnetic_order": "none"}, "notes_on_the_results": {"notes": ["Among the atoms of Ga, Vzz lies along 2 different directions.", "By Löwdin's projections, Ga's p orbital along the axis of Vzz holds 0.75 electrons, and the two across it 0.97 each on average. These counts move charge from anions to cations, so they compare only between sites with like neighbours, and to about 0.03 electron. In our tests such counts followed large changes of a gradient, but not always those of about 10%.", "At Zr and Ta, a coarser mesh of k-points may change the gradient by up to a quarter, or by 0.04 × 10²¹ V/m² where it is small.", "Where the asymmetry is near 1, Vzz's sign and axis say little."]}, "run_times": {"this_property": ["r²SCAN single point with electric field gradients (6 atoms, 4,000 k-points): 41 s on 16 vCPUs (Intel Xeon).", "r²SCAN single point with electric field gradients (6 atoms, 12×12×12 k-mesh): 47 s on 4 vCPUs (Intel Xeon).", "r²SCAN single point (6 atoms, 768 k-points): 47 s on 4 vCPUs (Intel Xeon).", "Together these used 17 vCPU-minutes."]}}